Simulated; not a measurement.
{"formula": "Na2TlRuCl8", "space_group": "P2/m", "property": "band gap", "method": {"name": "HSE06, without phonons or spin–orbit coupling", "program": "dft", "known_error": "In our one test on a magnet of a 4d or 5d metal HSE06's gap was about 2 eV wider than the measured one, and in 44 magnetic insulators of 3d metals it missed by 0.7 eV on average."}, "notes": ["Whether the gap is direct is judged in the zone of the magnetic cell, which is twice as large as the crystal's primitive cell and folds its bands.", "Spin–orbit coupling, which is left out, may narrow this gap.", "In our tests on 202 insulators with thallium, it took 0.15 eV off the gap in the median, and up to 1.0.", "An atomic sphere holds only a third to three quarters of a 4d or 5d ion's spin.", "The remaining notes are on the crystal's structure and ground state.", "The magnetic orders were compared without spin–orbit coupling, which is strong on Ru, and can change which is lowest.", "r²SCAN+rVV10 can choose the wrong magnetic order, or give one to a crystal that really has none."], "structure": {"cell": {"a": 5.927, "b": 7.794, "c": 6.269, "beta": 92.31}, "sites": [["Na", "2i", 0, 0.2618, 0], ["Tl", "1g", 0.5, 0, 0.5], ["Ru", "1h", 0.5, 0.5, 0.5], ["Cl", "2m", 0.2417, 0, 0.1664], ["Cl", "2n", 0.2712, 0.5, 0.1869], ["Cl", "4o", 0.2776, 0.279, 0.6417]], "relaxed_in": "r²SCAN+rVV10", "starting_structure": "a calculated one from the Alexandria database"}, "values": {"band_gap_eV": 1.89, "gap_type": "direct", "least_direct_gap_eV": 1.89, "band_gap_with_spin_orbit_eV": null, "sizes_of_the_largest_moments_within_atomic_spheres_μB": {"Ru": 0.75}}, "ground_state": {"method": "r²SCAN+rVV10", "program": "dft", "energy_above_hull_meV_per_atom": 40, "band_gap_eV": 0.61, "band_gap_with_spin_orbit_eV": 0.61, "magnetic_order": "antiferromagnetic"}, "notes_on_the_results": {"notes": ["HSE06 with spin–orbit coupling isn't set up here for magnets. The change that the coupling makes in r²SCAN+rVV10 would leave a gap of 1.89 eV, but what it does to this partly filled shell there needn't hold in HSE06."]}, "run_times": {"this_property": ["HSE06 single point with band energies (24 atoms, 16 k-points, bands at 3 k-points, spin-polarised): 65 s on 32 vCPUs (Intel Xeon)."]}}